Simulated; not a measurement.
{"formula": "RbBe2(BO3)F2", "space_group": "R32", "property": "infrared spectrum", "method": {"name": "r²SCAN, from the harmonic vibrations at Γ and the Born charges", "program": "dft", "known_error": "In our tests of r²SCAN on 200 measured infrared and Raman lines of 41 crystals, half of the frequencies were within 1.6% and nine in ten within 7%, soft ones worst, but no intensity was compared with a measurement."}, "notes": ["By symmetry, the optical modes are 3A1, seen in Raman spectra alone; 5A2, seen in infrared spectra alone; and 8E, seen in both Raman and infrared spectra.", "Only a few kinds of bond are examined in naming a mode's motion, so it may also stretch others.", "The lines are at their harmonic, transverse frequencies. Stability away from Γ wasn't calculated. Intensities are areas, averaged over directions and for a mole of the formula as it's written. A relative one has the largest as 100, and is null where symmetry forbids the line. Brackets give the direction of the field that is absorbed. Only the main shares of the kinetic energy are given.", "The remaining notes are on the crystal's structure and ground state.", "The gap in r²SCAN is typically 20 to 30% too narrow, by our tests."], "caution": "Some of these results are doubtful; see the notes after them.", "values": {"infrared_active_lines": 13, "strongest_line_cm-1": 1305, "its_intensity_km_per_mol": 2035, "total_intensity_km_per_mol": 5538, "highest_polar_longitudinal_frequency_cm-1": 1397, "lines": [{"frequency_cm-1": 76, "symmetry": "E (⊥ c)", "relative_intensity": 0, "raman_active": true, "kinetic_energy": "O 44%, Rb 36%"}, {"frequency_cm-1": 90, "symmetry": "A2 (∥ c)", "relative_intensity": 2, "raman_active": false, "kinetic_energy": "Rb 57%, O 22%"}, {"frequency_cm-1": 137, "symmetry": "E (⊥ c)", "relative_intensity": 3, "raman_active": true, "kinetic_energy": "F 59%, Rb 20%, O 20%"}, {"frequency_cm-1": 218, "symmetry": "E (⊥ c)", "relative_intensity": 2, "raman_active": true, "kinetic_energy": "F 91%"}, {"frequency_cm-1": 347, "symmetry": "A1", "relative_intensity": null, "raman_active": true, "kinetic_energy": "F 79%, Be 21%"}, {"frequency_cm-1": 354, "symmetry": "E (⊥ c)", "relative_intensity": 5, "raman_active": true, "kinetic_energy": "O 70%, F 24%"}, {"frequency_cm-1": 404, "symmetry": "A2 (∥ c)", "relative_intensity": 0, "raman_active": false, "kinetic_energy": "O 43%, F 40%"}, {"frequency_cm-1": 593, "symmetry": "A2 (∥ c)", "relative_intensity": 0, "raman_active": false, "kinetic_energy": "O 70%, B 21%"}, {"frequency_cm-1": 656, "symmetry": "E (⊥ c)", "relative_intensity": 3, "raman_active": true, "kinetic_energy": "Be 71%, O 22%"}, {"frequency_cm-1": 727, "symmetry": "A2 (∥ c)", "relative_intensity": 0, "raman_active": false, "kinetic_energy": "B 51%, O 25%"}, {"frequency_cm-1": 745, "symmetry": "E (⊥ c)", "relative_intensity": 100, "raman_active": true, "kinetic_energy": "Be 82%, O 17%"}, {"frequency_cm-1": 792, "symmetry": "E (⊥ c)", "relative_intensity": 14, "raman_active": true, "kinetic_energy": "O 73%, Be 23%"}, {"frequency_cm-1": 860, "symmetry": "A2 (∥ c)", "relative_intensity": 43, "raman_active": false, "kinetic_energy": "Be 69%, O 16%"}, {"frequency_cm-1": 884, "symmetry": "A1", "relative_intensity": null, "raman_active": true, "kinetic_energy": "Be 73%, F 21%"}, {"frequency_cm-1": 990, "symmetry": "A1", "relative_intensity": null, "raman_active": true, "kinetic_energy": "O 94%"}, {"frequency_cm-1": 1305, "symmetry": "E (⊥ c)", "relative_intensity": 100, "raman_active": true, "kinetic_energy": "B 74%, O 25%", "motion": "stretches B–O"}]}, "structure": {"cell": {"a": 4.442, "c": 19.744}, "sites": [["Rb", "3a", 0, 0, 0], ["Be", "6c", 0, 0, 0.1952], ["B", "3b", 0, 0, 0.5], ["O", "9e", 0.3087, 0, 0.5], ["F", "6c", 0, 0, 0.2725]], "relaxed_in": "r²SCAN", "starting_structure": "a measured one from the Crystallography Open Database"}, "ground_state": {"method": "r²SCAN", "program": "dft", "energy_above_hull_meV_per_atom": 0, "magnetic_order": "none"}, "notes_on_the_results": {"notes": ["The second strongest line, at 745 cm⁻¹, is 100% as strong as the strongest, so a small error could make them change places.", "The Born charges, as means over directions and each element's atoms, are 1.23 for Rb, 1.81 for Be, 2.02 for B, −1.59 for O and −1.05 for F. A line's dipole needn't follow from the mean Born charges, since their principal values run from 0.62 to 2.72 for B and from −2.33 to −0.78 for O."]}, "run_times": {"this_property": ["r²SCAN DFPT Γ-point phonons, permittivity and Born charges with their ground state (9 atoms, 108 k-points, further k-points of its own for the field's response): 15 s on 16 vCPUs (AMD EPYC)."]}}